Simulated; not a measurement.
{"formula": "Ca2YMoO6", "space_group": "P2_1/c", "property": "electronic permittivity and Born charges", "method": {"name": "HSE06 perturbation theory, with the ions held, on the structure from r²SCAN+U (U = 2.7 eV on Mo), in its magnetic order", "program": "dft", "known_error": "In our tests of HSE06 on 15 magnetic insulators, beside four in which it gave no value or didn't finish, the electronic permittivity was typically 6% from the measured one, and no crystal's mean error was much over 10%, except in two compounds of Eu, whose values were 20 and 51% too high, but no tested crystal had a moment on a 4d or 5d metal."}, "notes": ["The indices and the reflectance, at normal incidence, hold well below the gap and above the vibrations, and the polarisability is by Clausius and Mossotti's relation. A single permittivity is a mean over directions, and the single index and the reflectance follow from the mean electronic permittivity. The principal indices are listed lowest first, and the birefringence is their spread.", "Tensors have x along a and y in the plane of a and b, and a Born tensor is that of the atom at its site's listed position, with a row for each direction of the field. An element's sites are numbered in the structure's order.", "The structure's stability wasn't tested in HSE06.", "The remaining notes are on the crystal's structure and ground state.", "The gap in r²SCAN+U may be too narrow, but a U on Mo or W can also open a gap in a crystal that is really a metal.", "r²SCAN+U can choose the wrong magnetic order, or give one to a crystal that really has none.", "A U can give moments to a compound with one d electron that really has none, as it does the metal SrVO₃, and VO₂, whose ions really pair."], "caution": "Some of these results are doubtful; see the notes after them.", "structure": {"cell": {"a": 5.547, "b": 5.792, "c": 9.839, "beta": 125.08}, "sites": [["Ca", "4e", 0.2385, 0.0566, 0.7499], ["Y", "2a", 0, 0, 0], ["Mo", "2d", 0.5, 0, 0.5], ["O", "4e", 0.1656, 0.1762, 0.4492], ["O", "4e", 0.2564, 0.7099, 0.4354], ["O", "4e", 0.377, 0.0494, 0.2652]], "relaxed_in": "r²SCAN+U (U = 2.7 eV on Mo)", "starting_structure": "a calculated one from the Alexandria database"}, "values": {"electronic_permittivity": 4.36, "refractive_index": 2.09, "principal_refractive_indices": [2.066, 2.091, 2.105], "birefringence": 0.039, "reflectance_below_the_gap": 0.124, "electronic_polarisability_Å3_per_formula_unit": 16.3, "electronic_permittivity_tensor": [[4.37, 0, 0.08], [0, 4.37, 0], [0.08, 0, 4.32]], "born_charges_e": [{"site": "Ca", "mean": 2.41, "tensor": [[2.5, 0.2, 0.12], [0.12, 2.41, 0.05], [-0.05, 0.18, 2.32]]}, {"site": "Y", "mean": 4.53, "tensor": [[4.52, 0.45, -0.65], [-0.41, 4.58, 0.17], [0.55, 0.44, 4.48]]}, {"site": "Mo", "mean": 6.48, "tensor": [[6.91, -0.15, 0.59], [-0.55, 6.52, -0.28], [-0.06, -0.23, 6.0]]}, {"site": "O1", "mean": -2.7, "tensor": [[-3.51, 1.33, -0.35], [1.39, -2.86, 0.18], [-0.34, 0.14, -1.75]]}, {"site": "O2", "mean": -2.61, "tensor": [[-2.67, -1.07, -0.18], [-1.2, -3.43, -0.39], [-0.26, -0.39, -1.73]]}, {"site": "O3", "mean": -2.59, "tensor": [[-2.03, 0.07, 0.44], [0.18, -1.67, 0.27], [0.4, 0.15, -4.08]]}]}, "ground_state": {"method": "r²SCAN+U", "program": "dft", "energy_above_hull_meV_per_atom": 30, "magnetic_order": "ferromagnetic", "kind_of_order_is_decided_in_this_method": false}, "notes_on_the_results": {"notes": ["Where the gap without exact exchange is narrow or closed, as it is here, HSE06's electronic permittivity can be far off.", "The remaining notes are on the crystal's structure and ground state.", "The magnetic order is undecided, since the lowest states are too close to rank with confidence.", "The gap depends on the order: in r²SCAN+U and on the same k-points, another state, with opposed spins and no net moment, has a gap that is 0.39 eV wider."]}, "run_times": {"this_property": ["HSE06 single point (20 atoms, 36 k-points, spin-polarised): 7.3 min on 16 vCPUs (Intel Xeon).", "HSE06 DFPT permittivity and Born charges with their ground state (20 atoms, 36 k-points, further k-points of its own for the field's response, spin-polarised): 6.8 min on 32 vCPUs (Intel Xeon).", "Together these used 5.6 vCPU-hours."]}}